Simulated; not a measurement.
{"series": "The ions of HfHₙF2, in the gas", "what_changes": "the number of H ligands, n", "about": "These values are gathered from the members' own records, and the series may have further members that aren't given here. A pair of members is compared in the methods that have both. The methods disagree on it if two put it in opposite orders, each by more than any stated margin, and it's otherwise too close to tell if one is within that margin. Signs are counted likewise. A percentage is null where the mean size is within the margin. Agreement between methods doesn't show that they're right.", "quantities": [{"quantity": "the vertical ionisation energy, in eV", "methods_and_checks": ["Single points in PySCF, in a triple-zeta basis with diffuse functions (quadruple zeta for CCSD(T)), on ωB97X-D3(BJ) structures, with a shared spin–orbit shift and, unless the value is vertical, zero-point energy. A member may never have been made. The check that follows covers only the members that are marked as within it. On 24 measured vertical ionisation energies of transition metals' compounds (d⁰ and d¹⁰ halides and oxides, metallocenes and two carbonyls), ωB97M-V is off by a mean of 0.22 eV (2.3%), which passes the limit of 5% that was set beforehand, as do its trends."], "members": [{"member": "HfF2", "ωB97M-V": 8.05, "PBE0-D3(BJ)": 7.84, "r²SCAN-D4": 7.84, "B2GP-PLYP-D3(BJ)": 7.94, "CCSD(T)": 8.1}, {"member": "HfHF2", "ωB97M-V": 8.11, "PBE0-D3(BJ)": 8.22, "r²SCAN-D4": 8.3, "B2GP-PLYP-D3(BJ)": 8.15, "CCSD(T)": 8.1}, {"member": "HfH2F2", "ωB97M-V": 11.42, "PBE0-D3(BJ)": 11.16, "r²SCAN-D4": 11.03, "B2GP-PLYP-D3(BJ)": 11.3, "CCSD(T)": 11.41}], "agreement": {"margin": 0.05, "all methods": {"on_each_member's_sign": {"agree": 3, "disagree": 0}, "on_each_pair's_order": {"agree": 2, "disagree": 0, "too_close_to_tell": 1}}, "PBE0-D3(BJ) against ωB97M-V": {"on_each_member's_sign": {"agree": 3, "disagree": 0}, "on_each_pair's_order": {"agree": 3, "disagree": 0}, "mean_difference": -0.12, "mean_absolute_difference_as_percent_of_the_mean_size": 2.1, "mean_absolute_difference_in_changes_between_members_as_percent_of_their_mean_size": 11.0}, "r²SCAN-D4 against ωB97M-V": {"on_each_member's_sign": {"agree": 3, "disagree": 0}, "on_each_pair's_order": {"agree": 3, "disagree": 0}, "mean_difference": -0.137, "mean_absolute_difference_as_percent_of_the_mean_size": 2.9, "mean_absolute_difference_in_changes_between_members_as_percent_of_their_mean_size": 17.2}, "B2GP-PLYP-D3(BJ) against ωB97M-V": {"on_each_member's_sign": {"agree": 3, "disagree": 0}, "on_each_pair's_order": {"agree": 3, "disagree": 0}, "mean_difference": -0.0633, "mean_absolute_difference_as_percent_of_the_mean_size": 1.0, "mean_absolute_difference_in_changes_between_members_as_percent_of_their_mean_size": 4.7}, "CCSD(T) against ωB97M-V": {"on_each_member's_sign": {"agree": 3, "disagree": 0}, "on_each_pair's_order": {"agree": 2, "disagree": 0, "too_close_to_tell": 1}, "mean_difference": 0.01, "mean_absolute_difference_as_percent_of_the_mean_size": 0.3, "mean_absolute_difference_in_changes_between_members_as_percent_of_their_mean_size": 1.8}}}, {"quantity": "the adiabatic ionisation energy, in eV", "methods_and_checks": ["Single points in PySCF, in a triple-zeta basis with diffuse functions (quadruple zeta for CCSD(T)), on ωB97X-D3(BJ) structures, with a shared spin–orbit shift and, unless the value is vertical, zero-point energy. A member may never have been made. Each ion has the lowest form that any start reached. Other isomers weren't searched for, and may lie lower. The check that follows covers only the members that are marked as within it. On 23 measured adiabatic ionisation energies of transition metals' compounds (small oxides, carbonyls, Cp compounds and three monofluorides), ωB97M-V is off by a mean of 0.22 eV (2.9%), which passes the limit of 5% that was set beforehand, as do its trends."], "members": [{"member": "HfF2", "ωB97M-V": 7.78, "PBE0-D3(BJ)": 7.52, "r²SCAN-D4": 7.48, "B2GP-PLYP-D3(BJ)": 7.68, "CCSD(T)": 7.86}, {"member": "HfHF2", "ωB97M-V": 7.66, "PBE0-D3(BJ)": 7.7, "r²SCAN-D4": 7.72, "B2GP-PLYP-D3(BJ)": 7.69, "CCSD(T)": 7.68}, {"member": "HfH2F2", "note": "HfH2F2⁺ has 1 new H–H contact at a bonding distance (0.76 Å). So this value isn't comparable with an intact ion's.", "ωB97M-V": 9.42, "PBE0-D3(BJ)": 9.27, "r²SCAN-D4": 9.2, "B2GP-PLYP-D3(BJ)": 9.27, "CCSD(T)": 9.33}], "agreement": {"margin": 0.05, "all methods": {"on_each_member's_sign": {"agree": 3, "disagree": 0}, "on_each_pair's_order": {"agree": 2, "disagree": 1}}, "PBE0-D3(BJ) against ωB97M-V": {"on_each_member's_sign": {"agree": 3, "disagree": 0}, "on_each_pair's_order": {"agree": 2, "disagree": 1}, "mean_difference": -0.123, "mean_absolute_difference_as_percent_of_the_mean_size": 1.8, "mean_absolute_difference_in_changes_between_members_as_percent_of_their_mean_size": 17.0}, "r²SCAN-D4 against ωB97M-V": {"on_each_member's_sign": {"agree": 3, "disagree": 0}, "on_each_pair's_order": {"agree": 2, "disagree": 1}, "mean_difference": -0.153, "mean_absolute_difference_as_percent_of_the_mean_size": 2.3, "mean_absolute_difference_in_changes_between_members_as_percent_of_their_mean_size": 20.5}, "B2GP-PLYP-D3(BJ) against ωB97M-V": {"on_each_member's_sign": {"agree": 3, "disagree": 0}, "on_each_pair's_order": {"agree": 2, "disagree": 0, "too_close_to_tell": 1}, "mean_difference": -0.0733, "mean_absolute_difference_as_percent_of_the_mean_size": 1.1, "mean_absolute_difference_in_changes_between_members_as_percent_of_their_mean_size": 10.2}, "CCSD(T) against ωB97M-V": {"on_each_member's_sign": {"agree": 3, "disagree": 0}, "on_each_pair's_order": {"agree": 3, "disagree": 0}, "mean_difference": 0.00333, "mean_absolute_difference_as_percent_of_the_mean_size": 0.8, "mean_absolute_difference_in_changes_between_members_as_percent_of_their_mean_size": 9.7}}}, {"quantity": "the adiabatic electron affinity, in eV", "methods_and_checks": ["Single points in PySCF, in a triple-zeta basis with diffuse functions (quadruple zeta for CCSD(T)), on ωB97X-D3(BJ) structures, with a shared spin–orbit shift and, unless the value is vertical, zero-point energy. A member may never have been made. Each ion has the lowest form that any start reached. Other isomers weren't searched for, and may lie lower. The check that follows covers only the members that are marked as within it. On 36 measured adiabatic electron affinities of transition metals' compounds (mostly oxides and carbonyls, with only two halides), ωB97M-V is off by a mean of 0.20 eV (9.8%), which passes the limit of 12% that was set beforehand, as do its trends."], "members": [{"member": "HfF2", "ωB97M-V": 0.79, "PBE0-D3(BJ)": 0.91, "r²SCAN-D4": 0.85, "B2GP-PLYP-D3(BJ)": 0.83, "CCSD(T)": 0.77}, {"member": "HfHF2", "ωB97M-V": 0.86, "PBE0-D3(BJ)": 0.79, "r²SCAN-D4": 0.73, "B2GP-PLYP-D3(BJ)": 0.88, "CCSD(T)": 1.0}, {"member": "HfH2F2", "ωB97M-V": 0.31, "PBE0-D3(BJ)": 0.36, "r²SCAN-D4": 0.4, "B2GP-PLYP-D3(BJ)": 0.27, "CCSD(T)": 0.33}], "agreement": {"margin": 0.05, "all methods": {"on_each_member's_sign": {"agree": 3, "disagree": 0}, "on_each_pair's_order": {"agree": 2, "disagree": 1}}, "PBE0-D3(BJ) against ωB97M-V": {"on_each_member's_sign": {"agree": 3, "disagree": 0}, "on_each_pair's_order": {"agree": 2, "disagree": 1}, "mean_difference": 0.0333, "mean_absolute_difference_as_percent_of_the_mean_size": 12.2, "mean_absolute_difference_in_changes_between_members_as_percent_of_their_mean_size": 34.5}, "r²SCAN-D4 against ωB97M-V": {"on_each_member's_sign": {"agree": 3, "disagree": 0}, "on_each_pair's_order": {"agree": 2, "disagree": 1}, "mean_difference": 0.00667, "mean_absolute_difference_as_percent_of_the_mean_size": 14.3, "mean_absolute_difference_in_changes_between_members_as_percent_of_their_mean_size": 40.0}, "B2GP-PLYP-D3(BJ) against ωB97M-V": {"on_each_member's_sign": {"agree": 3, "disagree": 0}, "on_each_pair's_order": {"agree": 2, "disagree": 0, "too_close_to_tell": 1}, "mean_difference": 0.00667, "mean_absolute_difference_as_percent_of_the_mean_size": 5.1, "mean_absolute_difference_in_changes_between_members_as_percent_of_their_mean_size": 14.5}, "CCSD(T) against ωB97M-V": {"on_each_member's_sign": {"agree": 3, "disagree": 0}, "on_each_pair's_order": {"agree": 3, "disagree": 0}, "mean_difference": 0.0467, "mean_absolute_difference_as_percent_of_the_mean_size": 9.2, "mean_absolute_difference_in_changes_between_members_as_percent_of_their_mean_size": 29.1}}}, {"quantity": "the peak of the total cross section for ionisation by electrons, in Å²", "methods_and_checks": ["The binary-encounter-Bethe (BEB) model, on PySCF's Hartree–Fock orbitals with its threshold moved to DFT's ionisation energy, or on G₀W₀'s levels from ωB97X-D3(BJ). Both have core potentials beyond Ne. On 1 measured peak cross section of a transition metal's compound, BEB on Hartree–Fock's levels is off by 0.30 Å² (2.0%), but that is too few to judge."], "members": [{"member": "HfF2", "BEB on Hartree–Fock's levels": 6.18, "BEB on G₀W₀'s levels": 7.18}, {"member": "HfHF2", "BEB on Hartree–Fock's levels": 6.28, "BEB on G₀W₀'s levels": 7.26}, {"member": "HfH2F2", "BEB on Hartree–Fock's levels": 6.3, "BEB on G₀W₀'s levels": 7.23}], "agreement": {"BEB on G₀W₀'s levels against BEB on Hartree–Fock's levels": {"on_each_member's_sign": {"agree": 3, "disagree": 0}, "on_each_pair's_order": {"agree": 2, "disagree": 1}, "mean_difference": 0.97, "mean_absolute_difference_as_percent_of_the_mean_size": 15.5, "mean_absolute_difference_in_changes_between_members_as_percent_of_their_mean_size": 58.3}}}, {"quantity": "the mean static electronic polarisability, in Å³", "methods_and_checks": ["ωB97M-V without its VV10 term, in PySCF, with all electrons in x2c-TZVPPall and diffuse functions. The polarisability is the electronic part alone, from the dipole in small static fields. The check that follows covers only the members that are marked as within it. On 16 measured polarisabilities (of hydrides, halides, three metallocenes and OsO4), ωB97M-V is off by a mean of 0.31 Å³ (3.6%), which passes the limit of 6% that was set beforehand, as do its trends."], "members": [{"member": "HfF2", "ωB97M-V": 9.96}, {"member": "HfHF2", "ωB97M-V": 7.4}, {"member": "HfH2F2", "ωB97M-V": 6.18}]}]}